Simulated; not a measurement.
{"material": "amorphous SiO₂/largely crystalline HfO₂ with an oxide layer of 75% Sc and 25% In", "family": "dipole layers between amorphous silica and largely crystalline hafnia", "design": {"dopant": "Sc", "codopant": "In", "share": 25}, "added_cations_1e14_per_cm2": {"In": 1.81, "Sc": 5.44}, "method": "Learned potentials made this structure. NEP89 quenched the two films, and PET-MAD relaxed them, and then, with every mass set to 25 u, melted the middle of the stack at 5000 K, held it at 3200 K for 4.5 ps, cooled it to 1400 K in 9 ps and then to 100 K, and relaxed it. r²SCAN at 500 eV (PAW, Γ point, dipole correction) then relaxed it for up to 12 steps, towards 0.12 eV/Å. Atoms tagged 0 stayed where the potentials put them, and those tagged 2 moved as one body. The undoped stacks' and crystalline oxides' values were calculated beforehand in the DFT code, with the same PAW files. A threshold shift is the vacuum step of a blank, which is the same stack with a layer of HfO₂, less this stack's.", "check_against_measurements": "This method missed its check: for six elements, differences between mean shifts were 0.32 V off, where 0.25 was allowed and predicting no change gives 0.44. That supports a large change's direction, and not its size. The other quantities are unchecked. No measured shift was compared for In. Measured with Sc alone, in other stacks: −0.05 V for a whole film of its oxide, with fixed charge taken out (Adachi et al., ECS Transactions 11(4), 157, 2007).", "limits": "There is no silicon channel, gate metal or fixed charge, and the layer was put at the interface by hand. The potentials have no explicit long-range electrostatics. PET-MAD's energies favour large dipoles more than r²SCAN's do, so it probably exaggerates differences between layers. The slab's free faces can set its gap. The melt's height is fixed by an assumed volume for each oxide, which the added thickness mostly repeats.", "note": "This is one small glass. Its step scatters from glass to glass by 0.6 to 1.2 V, depending on the layer, so only the mean of many is a prediction. A state's shares are as the DFT code divides it among the atoms, and another division would give other shares.", "zero_of_the_shifts": "The blank only adds HfO₂ to HfO₂, which should shift nothing, yet its vacuum step lies 0.26 ± 0.05 V from that of the stack with no layer, for an unknown cause. So the zero of these shifts is unsure by about that much, and those from the blank were mostly more negative than the measured ones. This layer's mean shift is negative from the blank and positive from the stack with no layer, so the calculation doesn't show which way it moves a threshold.", "threshold_shift_of_all_cells_V": {"mean": -0.006, "standard_error": 0.071, "cells": 124, "mean_from_the_stack_with_no_layer": 0.261}, "r2SCAN": {"vacuum_step_hafnia_less_silica_eV": -1.624, "slab_gap_eV": 4.206, "highest_filled_state_shares": {"O": 0.93, "Si": 0.0, "Hf": 0.03, "Sc": 0.03, "In": 0.0}, "lowest_empty_state_shares": {"O": 0.53, "Si": 0.04, "Hf": 0.04, "Sc": 0.09, "In": 0.29}, "threshold_shift_V": -0.056, "largest_force_left_eV_per_angstrom": 0.108, "dopants": {"In": {"effective_coordination_number": 4.89, "oxygen_bond_angstrom": 2.12, "share_of_its_oxygens_on_Si": 0.4, "share_of_its_oxygens_on_Hf": 0.6}, "Sc": {"effective_coordination_number": 4.16, "oxygen_bond_angstrom": 2.02, "share_of_its_oxygens_on_Si": 0.57, "share_of_its_oxygens_on_Hf": 0.43}}, "Si_O_Si_bridges": 41, "oxygens_on_one_Si": 14, "O_O_bonds": 0}, "structure_from_the_learned_potentials": {"cell_angstrom": [10.5, 10.5, 29.0], "elements": "O O Si O O Si O Si Si O O O Si O O O O O O O O O O Si O O O O O Si Si O Si Si O O O O Si O O O O Si Si O Si Si Si O O Si Si O Si O O O Si O O O Si O Si O O Si O O O Si O O Hf O O O Hf O Hf O O O O O O Hf O O Hf O O O O O Hf O Hf O Hf O Hf O Hf Hf O Hf Hf Hf O Hf O O Hf O O Hf O Hf O Hf O O O O O O O O Hf Hf O Hf O O O O Hf O Hf O O O Sc O O Sc O O Sc O O In Sc O In O Sc O O O Sc O", "tags": "10111001000001111011110001100110010111100010001010000010110100100001101012122121121112211211112112221122221222212121212211221221111211122221121211111111111111111111", "positions_angstrom": [[8.81, 8.439, 13.559], [4.267, 9.809, 8.873], [1.987, 2.63, 10.616], [3.74, 0.449, 13.458], [2.557, 1.242, 10.016], [1.011, 0.326, 6.826], [6.202, 9.382, 6.952], [6.207, 2.556, 16.06], [4.406, 6.244, 7.294], [1.91, 1.123, 5.724], [3.037, 5.492, 7.685], [6.726, 3.792, 5.265], [10.164, 8.204, 6.713], [1.218, 6.626, 9.952], [10.397, 3.496, 13.547], [0.686, 9.389, 14.84], [8.578, 3.6, 11.536], [7.624, 4.59, 7.683], [2.615, 9.226, 10.661], [6.212, 1.961, 17.606], [1.645, 1.756, 14.588], [0.413, 2.759, 11.007], [8.337, 10.475, 7.943], [10.288, 6.881, 9.254], [7.386, 8.302, 8.991], [2.17, 3.828, 9.521], [8.875, 9.637, 10.978], [5.408, 3.419, 7.546], [9.9, 5.67, 8.248], [2.13, 9.089, 12.19], [7.2, 8.151, 13.292], [10.489, 1.35, 7.531], [3.357, 1.663, 6.251], [1.136, 6.472, 11.541], [8.288, 2.269, 6.611], [0.046, 5.355, 11.892], [4.028, 5.947, 14.353], [2.626, 2.558, 12.161], [8.075, 8.315, 10.49], [9.252, 4.658, 5.761], [2.946, 2.609, 7.532], [0.332, 9.541, 6.1], [7.017, 7.932, 11.674], [2.288, 4.052, 7.86], [7.985, 3.82, 6.293], [8.599, 2.178, 9.247], [7.666, 2.691, 10.528], [4.647, 9.438, 7.332], [2.807, 10.273, 9.401], [0.233, 6.815, 6.078], [1.908, 10.267, 8.05], [6.268, 4.406, 8.536], [8.918, 1.454, 7.849], [4.84, 5.424, 5.928], [2.424, 1.313, 13.22], [10.433, 8.205, 8.327], [3.074, 8.362, 13.355], [6.541, 3.746, 9.957], [7.622, 9.087, 7.606], [9.16, 7.085, 10.377], [4.16, 0.255, 6.479], [5.475, 5.844, 8.503], [10.105, 3.781, 11.993], [4.175, 7.852, 7.085], [10.364, 5.351, 6.716], [8.543, 8.26, 6.553], [1.026, 4.237, 6.859], [2.83, 6.708, 13.685], [0.83, 8.029, 12.161], [4.233, 2.712, 5.335], [6.875, 1.592, 11.394], [5.255, 3.833, 5.95], [5.404, 3.986, 16.165], [6.745, 0.748, 23.675], [6.907, 2.351, 19.572], [6.748, 4.248, 23.685], [1.494, 0.746, 23.676], [8.515, 5.566, 18.58], [2.789, 9.488, 23.307], [2.945, 8.095, 19.402], [6.81, 6.026, 19.57], [9.515, 2.496, 21.916], [5.641, 0.804, 20.062], [4.755, 8.028, 16.039], [5.679, 9.498, 18.143], [9.186, 7.748, 23.728], [6.793, 5.994, 21.723], [3.957, 4.384, 17.649], [8.632, 2.767, 18.539], [6.79, 9.498, 21.718], [1.888, 6.167, 19.527], [8.882, 0.963, 13.55], [0.519, 6.048, 18.102], [0.741, 2.41, 18.187], [6.794, 2.504, 21.721], [5.742, 6.127, 17.778], [10.045, 4.188, 18.16], [1.542, 5.992, 21.723], [2.792, 2.492, 23.309], [6.746, 7.749, 23.677], [7.108, 9.515, 19.603], [0.453, 4.252, 20.05], [8.041, 9.494, 23.302], [4.262, 9.49, 21.916], [0.128, 0.746, 22.202], [8.042, 2.494, 23.306], [2.894, 0.624, 19.687], [8.042, 5.995, 23.308], [2.79, 5.99, 23.311], [0.127, 7.745, 22.202], [3.935, 7.742, 23.733], [1.277, 0.247, 16.075], [3.94, 4.24, 23.735], [7.582, 2.881, 15.303], [5.376, 7.742, 22.206], [0.389, 7.808, 20.014], [4.264, 5.992, 21.923], [9.659, 0.856, 18.466], [1.493, 7.742, 23.678], [0.13, 4.245, 22.206], [9.32, 7.449, 16.457], [1.656, 9.594, 19.671], [9.186, 0.742, 23.727], [9.513, 9.496, 21.91], [8.136, 0.759, 19.903], [3.934, 0.737, 23.729], [1.544, 2.502, 21.722], [5.527, 7.625, 19.994], [2.601, 4.11, 16.335], [0.328, 0.712, 20.132], [4.53, 7.761, 18.088], [5.381, 4.244, 22.21], [2.571, 6.103, 12.174], [2.049, 2.582, 19.652], [5.986, 4.183, 19.947], [4.266, 2.495, 21.922], [1.54, 9.493, 21.72], [9.189, 4.243, 23.729], [5.375, 0.742, 22.203], [8.02, 7.682, 19.829], [9.489, 7.492, 18.408], [1.497, 4.245, 23.684], [3.306, 10.472, 16.468], [9.514, 5.995, 21.919], [9.784, 9.988, 12.672], [6.319, 9.48, 13.737], [5.651, 1.286, 15.128], [4.566, 9.843, 14.962], [1.413, 6.397, 14.491], [3.62, 2.537, 18.285], [1.285, 4.314, 15.017], [8.737, 9.494, 18.303], [2.979, 4.447, 19.624], [6.804, 1.037, 13.339], [10.233, 7.671, 14.856], [3.166, 6.244, 17.865], [4.438, 0.679, 18.196], [1.425, 0.059, 12.523], [5.585, 6.226, 15.489], [9.92, 1.054, 16.385], [6.823, 6.877, 14.174], [10.218, 4.011, 16.138], [9.412, 2.387, 14.989], [0.812, 9.911, 17.879]]}, "structure_after_r2SCAN": {"cell_angstrom": [10.5, 10.5, 29.0], "elements": "O O Si O O Si O Si Si O O O Si O O O O O O O O O O Si O O O O O Si Si O Si Si O O O O Si O O O O Si Si O Si Si Si O O Si Si O Si O O O Si O O O Si O Si O O Si O O O Si O O Hf O O O Hf O Hf O O O O O O Hf O O Hf O O O O O Hf O Hf O Hf O Hf O Hf Hf O Hf Hf Hf O Hf O O Hf O O Hf O Hf O Hf O O O O O O O O Hf Hf O Hf O O O O Hf O Hf O O O Sc O O Sc O O Sc O O In Sc O In O Sc O O O Sc O", "tags": "10111001000001111011110001100110010111100010001010000010110100100001101012122121121112211211112112221122221222212121212211221221111211122221121211111111111111111111", "positions_angstrom": [[8.904, 8.39, 13.433], [4.267, 9.809, 8.873], [2.015, 2.614, 10.575], [3.794, 0.337, 13.285], [2.583, 1.225, 9.999], [1.011, 0.326, 6.826], [6.202, 9.382, 6.952], [6.27, 2.494, 15.873], [4.406, 6.244, 7.294], [1.91, 1.123, 5.724], [3.037, 5.492, 7.685], [6.726, 3.792, 5.265], [10.164, 8.204, 6.713], [1.246, 6.631, 9.888], [10.493, 3.419, 13.427], [0.783, 9.294, 14.671], [8.606, 3.592, 11.508], [7.624, 4.59, 7.683], [2.627, 9.182, 10.618], [6.36, 1.912, 17.414], [1.772, 1.705, 14.502], [0.431, 2.708, 10.913], [8.337, 10.475, 7.943], [10.288, 6.881, 9.254], [7.386, 8.302, 8.991], [2.201, 3.837, 9.515], [8.902, 9.633, 10.907], [5.408, 3.419, 7.546], [9.9, 5.67, 8.248], [2.208, 9.052, 12.165], [7.294, 8.109, 13.226], [10.489, 1.35, 7.531], [3.357, 1.663, 6.251], [1.218, 6.434, 11.468], [8.288, 2.269, 6.611], [0.127, 5.312, 11.806], [4.176, 5.831, 14.163], [2.654, 2.557, 12.116], [8.094, 8.309, 10.464], [9.252, 4.658, 5.761], [2.946, 2.609, 7.532], [0.332, 9.541, 6.1], [7.022, 7.925, 11.623], [2.288, 4.052, 7.86], [7.985, 3.82, 6.293], [8.599, 2.178, 9.247], [7.668, 2.696, 10.511], [4.647, 9.438, 7.332], [2.811, 10.256, 9.392], [0.233, 6.815, 6.078], [1.908, 10.267, 8.05], [6.268, 4.406, 8.536], [8.918, 1.454, 7.849], [4.84, 5.424, 5.928], [2.504, 1.257, 13.112], [10.433, 8.205, 8.327], [3.178, 8.283, 13.281], [6.543, 3.758, 9.959], [7.622, 9.087, 7.606], [9.174, 7.072, 10.383], [4.16, 0.255, 6.479], [5.475, 5.844, 8.503], [10.151, 3.747, 11.9], [4.175, 7.852, 7.085], [10.364, 5.351, 6.716], [8.543, 8.26, 6.553], [1.026, 4.237, 6.859], [2.963, 6.611, 13.554], [0.912, 7.972, 12.136], [4.233, 2.712, 5.335], [6.877, 1.583, 11.346], [5.255, 3.833, 5.95], [5.516, 3.939, 16.003], [6.899, 0.71, 23.466], [7.036, 2.314, 19.371], [6.902, 4.21, 23.476], [1.648, 0.708, 23.467], [8.657, 5.536, 18.372], [2.943, 9.451, 23.098], [3.081, 8.066, 19.203], [6.962, 5.993, 19.363], [9.669, 2.458, 21.707], [5.778, 0.752, 19.85], [4.855, 7.936, 15.844], [5.812, 9.457, 17.905], [9.34, 7.71, 23.519], [6.947, 5.957, 21.515], [4.103, 4.352, 17.508], [8.762, 2.736, 18.352], [6.944, 9.46, 21.509], [2.019, 6.143, 19.321], [8.969, 0.914, 13.433], [0.657, 6.011, 17.901], [0.882, 2.351, 17.979], [6.948, 2.467, 21.513], [5.876, 6.09, 17.586], [10.178, 4.151, 17.971], [1.696, 5.954, 21.515], [2.946, 2.454, 23.1], [6.9, 7.711, 23.468], [7.228, 9.474, 19.386], [0.579, 4.199, 19.848], [8.195, 9.457, 23.093], [4.416, 9.453, 21.707], [0.282, 0.708, 21.993], [8.196, 2.456, 23.097], [3.025, 0.568, 19.466], [8.196, 5.957, 23.1], [2.944, 5.952, 23.102], [0.281, 7.707, 21.994], [4.089, 7.704, 23.525], [1.356, 0.145, 15.915], [4.094, 4.203, 23.527], [7.607, 2.781, 15.028], [5.53, 7.705, 21.997], [0.525, 7.767, 19.817], [4.418, 5.955, 21.714], [9.77, 0.811, 18.281], [1.647, 7.704, 23.47], [0.285, 4.208, 21.997], [9.456, 7.39, 16.255], [1.788, 9.55, 19.472], [9.34, 0.705, 23.518], [9.667, 9.458, 21.701], [8.26, 0.716, 19.702], [4.088, 0.699, 23.52], [1.698, 2.464, 21.514], [5.676, 7.601, 19.784], [2.729, 4.041, 16.222], [0.468, 0.676, 19.927], [4.658, 7.722, 17.89], [5.535, 4.207, 22.001], [2.675, 6.061, 12.031], [2.176, 2.528, 19.45], [6.123, 4.152, 19.738], [4.42, 2.457, 21.713], [1.694, 9.455, 21.511], [9.344, 4.205, 23.521], [5.53, 0.705, 21.995], [8.162, 7.651, 19.618], [9.63, 7.47, 18.198], [1.651, 4.207, 23.475], [3.378, 10.353, 16.322], [9.668, 5.957, 21.711], [9.866, 9.95, 12.569], [6.436, 9.439, 13.7], [5.635, 1.235, 15.001], [4.644, 9.737, 14.81], [1.562, 6.274, 14.367], [3.808, 2.503, 18.162], [1.445, 4.173, 14.867], [8.832, 9.458, 18.084], [3.084, 4.412, 19.432], [6.891, 1.005, 13.275], [10.355, 7.547, 14.642], [3.305, 6.208, 17.683], [4.568, 0.631, 17.981], [1.477, 0.031, 12.443], [5.71, 6.127, 15.332], [10.02, 0.989, 16.208], [6.972, 6.8, 14.072], [10.336, 3.944, 15.964], [9.486, 2.347, 14.851], [0.887, 9.804, 17.698]]}, "run_times": ["melt and quench of 2 cells with the learned potential PET-MAD, 64 runs (164 atoms): 2,433 to 5,319 s each on 4 vCPUs (AMD EPYC, Intel Xeon).", "r²SCAN relaxation, 126 runs (164 atoms): 102 to 1,076 s each on 16 vCPUs (AMD EPYC, Intel Xeon).", "HSE06 single point, 4 runs (164 atoms): 652 to 1,494 s each on 16 vCPUs (AMD EPYC, Intel Xeon)."]}